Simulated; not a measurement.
{"formula": "ZrTiCu2", "space_group": "Fm-3m", "property": "optical response and colour of a metal", "method": {"name": "r²SCAN", "program": "dft", "known_error": "In our tests on 21 metals, its reflectance near 633 nm missed the measured one by 4 percentage points in the median, but by 19 to 28 in copper, TiN and AuAl₂, and in an earlier test by 38 in VN."}, "notes": ["The spectrum is that of independent particles, without local fields or spin–orbit coupling. The free electrons' damping isn't calculated, but taken as 0.1 eV. The transitions between bands are smeared by 0.1 eV, and their lifetimes, which would smooth peaks and dips, are left out.", "A reflectance is a flat surface's at normal incidence, and the colour is that of its mirror reflection in daylight. They and ε are means over polarisations. The film is free-standing and has that mean ε, and the sunlight is AM1.5G. The sphere is far smaller than the wavelength, and a value for a range is a mean over photon energy. The dip is the lowest clear local minimum from 390 to 750 nm, and its place is only rough.", "r²SCAN puts the filled d bands of Cu too high, so any transitions from them begin too low, in a true metal by some tenths of an eV. These are the figures of the magnetic order that is given, and can change much with that order. The plasma energy and colour can be far off if the moments are false.", "The lowest plasmon is taken as the first energy at which ε₁ rises through zero with an ε₂ under 2, or under 5 if that zero is sharp. The strongest peak of energy loss can lie far higher. Over 8 eV ε₁ often grazes zero, so the plasmon can be many eV wide, and another zero could have counted. Its energy hasn't been tested against measurement.", "The remaining notes are on the crystal's structure and ground state.", "r²SCAN can give a metal moments that are too large, or that the real one lacks, and can choose the wrong order."], "structure": {"cell": {"a": 6.344}, "sites": [["Zr", "4a", 0, 0, 0], ["Ti", "4b", 0.5, 0.5, 0.5], ["Cu", "8c", 0.25, 0.25, 0.25]], "relaxed_in": "r²SCAN", "starting_structure": "a calculated one from the Alexandria database"}, "values": {"unscreened_plasma_energy_of_free_electrons_eV": 3.97, "lowest_plasmon_eV": 14.0, "interband_onset_eV": null, "reflectance_percent": {"450 nm": 43, "550 nm": 37, "633 nm": 47, "650 nm": 50}, "permittivity_at_633_nm": {"ε1": -2.2, "ε2": 9.7}, "dip_in_reflectance": {"wavelength_nm": 510, "reflectance_percent": 35}, "interband_ε2": {"0.5 eV": 85, "0.75 eV": 58, "1 eV": 30, "1.25 eV": 20, "1.5 eV": 14, "2 eV": 9.3, "3 eV": 10, "5 eV": 8.8}, "plasmonic_quality_−ε1/ε2_at_633_nm": 0.22, "colour_CIELAB": {"L*": 69, "a*": 10, "b*": -3, "C*": 10}, "sunlight_absorbed_by_an_opaque_piece_percent": 43, "daylight_through_a_10_nm_film_percent": 43, "absorption_of_a_small_sphere_in_water_um2_per_um3": {"400 to 700 nm": 20, "700 to 1350 nm": 7.2}, "mean_interband_ε2_from_800_to_2500_nm": 38}, "ground_state": {"method": "r²SCAN", "program": "dft", "energy_above_hull_meV_per_atom": 57, "magnetic_order": "ferromagnetic"}, "notes_on_the_results": {"notes": ["The mean ε₁ first rises through zero at 2.13 eV, but with an ε₂ of 8.9 that is too damped to count as a plasmon. The lowest zero that is sharp, or has little loss, is the plasmon at 14.00 eV.", "Up to 8 eV, the mean ε₂ of the transitions between bands has local peaks of 13 at 2.7 eV and 12 at 3.8 eV. It is already over 1 at 0.3 eV, the lowest energy that is looked at, so no onset is given. A clear window, in which it stays under 1 just above the plasmon, is looked for only where the plasmon lies under 5 eV.", "Between 0.5 and 5 eV, a small sphere of it in water absorbs with its most prominent peak at 2.09 eV, where its cross-section for each volume is 22 μm² per μm³ and ε is −0.50 + 9.1i. By 5 eV that cross-section has risen further, to 50. The sphere's plasmon needs ε₁ near −3.5 and a small ε₂."]}, "run_times": {"this_property": ["r²SCAN single point with independent-particle optics (4 atoms, 15×15×15 k-mesh, 62 bands, k·p interpolation between the k-points, spin-polarised): 53 s on 4 vCPUs (AMD EPYC)."]}}